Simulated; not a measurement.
{"property": "XPS core-level shifts at a defect", "host": "silicon", "formula": "Si", "space_group": "Fd-3m", "defect": "Al on a site of Si next to an interstitial Cu", "symbol": "Al_Si–Cu_i(0)", "charge": 0, "series": ["Core-level shifts of Al in silicon", "Core-level shifts of Cu in silicon", "Core-level shifts of the host's atoms around a guest on a site of Si next to an interstitial Cu in silicon"], "method": "Every value is calculated by DFT, and not measured, in the plane-wave PAW program VASP 6.6.1. The cell has 216 sites, on a lattice from r²SCAN in our DFT code, with one mean-value k-point, a cutoff of 320 eV, a finer grid for the density than usual and the PAW files Al_GW, Cu and Si_GW. The start is the lowest state of this charge in an earlier search of many sites, shapes and spins, in r²SCAN and HSE06. Its relaxation is in the meta-GGA r²SCAN, as a closed shell. That state's bonds, charges and core levels are used to choose at most three atoms, within 5.5 Å of the defect. On that structure, r²SCAN, the screened hybrid HSE06 and the GGA PBEsol give each one's binding energy as the difference of two total energies (ΔSCF), without and with a whole core hole. Its electron leaves the cell, the valence electrons relax, and the atoms and the other core electrons are held. The hole has no spin, and there is no spin–orbit coupling. Such an energy holds a constant of the PAW file, so only its shift is given, from a reference in the same supercell. Our own code aligns each cell with the perfect one by its far atoms' core levels, and takes out the potential of a charged defect's images, as Kumagai and Oba's point charges (Phys. Rev. B 89, 195205) in the crystal's calculated static permittivity. The warm-ups start from neutral atoms' density, which in a charged cell draws a harmless warning from VASP's mixer (BRMIX).", "definitions": "A positive shift is to a higher binding energy. It's that between two peaks of one sample, with one Fermi level, in the limit of few defects. A defect that moves the Fermi level also moves all the peaks together, which isn't counted. A charged defect's own potential is counted, with no screening by free carriers or by a nearby defect of the other sign. The initial-state part is from the Kohn–Sham core level in the ground state, and the screening part is the rest, which is negative where the electrons screen the hole better than at the reference. The final state is the one that an SCF with a closed shell reached, and there are no satellites, widths or intensities. Few atoms lie beside a dilute defect, so a shift doesn't show that its peak could be seen. A small v is a vacancy.", "lab_check": "This method missed its lab check, whose mark was a mean miss of 25%. On 36 shifts of a host's atom with one or two known bonds changed, r²SCAN's mean miss was 0.63 eV, or 56% of the measured shifts' mean size (59% in HSE06 and 52% in PBEsol). Of the 34 that were measured at 0.3 eV or more, it gave 33 the right sign and 1 almost no shift, but it gave the smaller shift of Si–H in silicon the wrong sign. All are lines of O, C, Si, Ge or As, so no metal's line was checked, and none was measured at a lone defect in a bulk crystal. They are of the same bond at a surface, at an interface or in a film, where its strain, screening and charge differ. Our shift was too large in 13 of the 14 where our defect was charged (mostly O–H), and too small in 15 of the 22 where it was neutral. On 6 shifts between two forms of a guest, mostly in heavily doped or implanted samples, r²SCAN's mean miss was 2.55 eV (89%), with every sign right. Most of that miss is from two shifts in SiO₂ between forms of opposite charge, which it made about 2.5 times too large.", "known_error": "In our tests in r²SCAN, a cell about twice as large moved 35 shifts at 16 charged defects by a mean 0.02 eV (1.5% of their mean size) and at most 0.08, and 12 shifts at 6 neutral ones by a mean 0.04 eV (6%) and at most 0.15, at a deep defect in silicon. A cutoff of 600 eV with harder PAW files for the light elements moved 20 shifts by a mean 0.01 eV (0.7%). Like atoms' core levels in the perfect cells differ by up to 0.04 eV, and mostly by under 0.01, so a shift of under 0.1 eV means little. Searching 61 defects again, with three times the random moves, found a lower state at 7 of their 183 stable charges (4%).", "notes": ["With one k-point, atoms that should be alike beside a deep defect in silicon can differ in their places and shifts, and the most shifted of them is the one given. ", "In our tests on a few gas molecules, the frozen core of this PAW file for Al put two Al 2p shifts a mean 0.15 eV (12%) off all-electron ΔSCF's in PySCF.", "In our tests on a few gas molecules, the frozen core of this PAW file for Si made Si 2p shifts about 10% larger than all-electron ΔSCF's in PySCF with bonds to F or Cl, and about 20% with bonds to O."], "lines": [{"line": "Al 2p", "atom": "Al1", "which": "the defect's own Al", "neighbours_in_r²SCAN": "1 Cu at 2.37 Å and 4 Si at 2.37 to 2.48 Å", "against": "the line of Al_Si(-1) in the same crystal", "shift_eV": {"r²SCAN": 0.64, "HSE06": 0.64, "PBEsol": 0.58}, "agreement_between_methods": "The three methods agree on the sign. They span 0.06 eV, or 10% of their mean size.", "parts_in_r²SCAN_eV": {"initial_state": 0.65, "screening": -0.01}, "alignment_and_images_included_in_r²SCAN_eV": 0.25, "reference_sites_in_r²SCAN": [{"neighbours": "4 Si at 2.41 to 2.42 Å"}]}, {"line": "Cu 2p", "atom": "Cu2", "which": "the defect's own Cu", "neighbours_in_r²SCAN": "1 Al at 2.37 Å and 9 Si at 2.48 to 2.85 Å", "against": "the line of Cu_i(+1) in the same crystal", "shift_eV": {"r²SCAN": -0.56, "HSE06": -0.57, "PBEsol": -0.52}, "agreement_between_methods": "The three methods agree on the sign. They span 0.05 eV, or 9% of their mean size.", "parts_in_r²SCAN_eV": {"initial_state": -0.56, "screening": 0.0}, "alignment_and_images_included_in_r²SCAN_eV": -0.22, "reference_sites_in_r²SCAN": [{"neighbours": "10 Si at 2.41 to 2.77 Å"}]}, {"line": "Si 2p", "atom": "Si4", "which": "the Si whose bonds the defect changes most, or one of several such, which is on or near a site of its own, 2.5 Å from the nearest part of the defect", "neighbours_in_r²SCAN": "3 Si at 2.35 to 2.37 Å, 1 Al at 2.47 Å and 1 Cu at 2.66 Å", "against": "the line of Si in the perfect crystal", "shift_eV": {"r²SCAN": -0.32, "HSE06": -0.33, "PBEsol": -0.28}, "agreement_between_methods": "The three methods agree on the sign. They span 0.05 eV, or 16% of their mean size.", "parts_in_r²SCAN_eV": {"initial_state": -0.27, "screening": -0.05}, "alignment_and_images_included_in_r²SCAN_eV": 0.03, "reference_sites_in_r²SCAN": [{"neighbours": "4 Si at 2.36 Å"}]}], "structure_in_r²SCAN": {"shape": "One Al lies on a 4-fold site of Si, with 1 Cu at 2.37 Å and 4 Si at 2.37 to 2.48 Å. One Cu lies between the sites, with 1 Al at 2.37 Å and 9 Si at 2.48 to 2.85 Å. Those two atoms are 2.37 Å apart.", "largest_force_eV_per_Å": 0.03, "triplet_above_the_closed_shell_at_this_structure_and_k_point_eV": 0.93, "nearest_and_most_shifted_atoms": {"columns": "atom, x, y and z (Å from the defect's middle), and initial-state shift (eV; Al 2p, Cu 2p and Si 2p) from its own site in the perfect crystal, or for one of the defect's own atoms from its reference", "rows": ["Al1 -0.677 0.691 -0.688 +0.65", "Cu2 0.677 -0.690 0.689 -0.56", "Si3 -2.048 2.054 -2.052 -0.44", "Si4 0.819 1.961 0.813 -0.27", "Si5 0.819 -0.811 -1.959 -0.27", "Si6 -1.953 -0.811 0.813 -0.25", "Si7 -0.607 -2.192 2.194 +0.18", "Si8 2.199 -2.187 -0.611 +0.18", "Si9 2.198 0.612 2.189 +0.18", "Si10 0.793 -3.518 0.789 +0.19", "Si11 0.793 -0.787 3.520 +0.19", "Si12 3.528 -0.786 0.787 +0.18", "Si13 -0.580 3.339 -3.337 -0.07", "Si14 -3.332 3.341 -0.587 -0.07", "Si15 -3.332 0.589 -3.339 -0.07", "Si16 2.165 3.304 -0.568 -0.03"]}, "references": {"Al_Si(-1)": "One Al lies on a 4-fold site of Si, with 4 Si at 2.41 to 2.42 Å.", "Cu_i(+1)": "One Cu lies between the sites, with 10 Si at 2.41 to 2.77 Å."}, "primitive_cell_Å": ["0.0000 2.7221 -2.7221", "-2.7221 -2.7221 0.0000", "0.0000 2.7221 2.7221"], "supercell_matrix": [[-3, -6, -3], [-3, 0, 3], [-3, 0, -3]], "nearest_image_Å": 16.3}, "run_times": ["r²SCAN relaxation in VASP, with core levels and a triplet's single point, 3 runs (216 to 217 atoms): 908 to 1,435 s each on 16 vCPUs (AMD EPYC, Intel Xeon).", "r²SCAN relaxation of the perfect cell in VASP, with core levels (216 atoms): 389 s on 16 vCPUs (AMD EPYC).", "r²SCAN single point in VASP, and its Bader charges in critic2 (216 atoms): 1,097 s on 16 vCPUs (AMD EPYC).", "r²SCAN single points without a core hole and with each, in VASP, from a semilocal warm-up, 4 runs (216 to 217 atoms): 558 to 3,201 s each on 16 vCPUs (AMD EPYC, Intel Xeon).", "HSE06 single point without a core hole, in VASP, from a semilocal warm-up, 4 runs (216 to 217 atoms): 1,237 to 2,156 s each on 16 vCPUs (AMD EPYC).", "HSE06 single point with a core hole, in VASP, from a semilocal warm-up, 6 runs (216 to 217 atoms): 1,103 to 2,587 s each on 16 vCPUs (AMD EPYC, Intel Xeon).", "PBEsol single points without a core hole and with each, in VASP, from a semilocal warm-up, 4 runs (216 to 217 atoms): 390 to 1,390 s each on 16 vCPUs (AMD EPYC, Intel Xeon).", "PBEsol single point without a core hole, in VASP, from a semilocal warm-up (216 atoms): 176 s on 16 vCPUs (AMD EPYC)."]}